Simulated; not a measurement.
{"formula": "Cs6RaBr8", "space_group": "R-3", "property": "relaxed structure and formation energy", "method": {"name": "r²SCAN+rVV10", "program": "dft", "known_error": "On compounds with a large volume per atom in our tests, it missed measured formation enthalpies by 0.06 eV per atom and volumes by 1.7% on average."}, "notes": ["A learned potential took the relaxation's first steps, and DFT finished it. No distortion of lower symmetry was looked for, except any that an order of spins or orbitals brings, so the crystal may be unstable against one.", "The values with spin–orbit coupling rest on a further run, with no atom moved. All the others leave it out.", "The hull is built from a list of measured and predicted phases of these elements, in the same method. Most of those were relaxed by a learned potential and then loosely by DFT, which in a few left the potential's cell as it was.", "A label such as Br1 counts that element's sites, in the structure's order.", "The formation energy is relative to bcc Cs, bcc Ra and solid Br₂.", "Our list of phases has no other structure of this formula, so none was compared.", "Nearly all the compounds of Ra from which the hull is built are copies of like elements' compounds, so a missing competing phase is likelier than usual.", "Radium has no stable isotope, so this crystal is radioactive.", "The gap of a halide in r²SCAN+rVV10 is typically 25 to 35% too narrow, by our tests.", "With spin–orbit coupling a gap in r²SCAN+rVV10 is usually too narrow, so it needn't be nearer the real one than the gap without."], "values": {"formation_energy_eV_per_atom": -2.09, "energy_above_hull_meV_per_atom": 60, "cohesive_energy_eV_per_atom": 3.3, "band_gap_eV": 4.61, "gap_is_direct": false, "least_direct_gap_eV": 4.63, "density_g_per_cm3": 4.07, "volume_Å3_per_atom": 45.18, "magnetic_order": "none", "formation_energy_with_spin_orbit_eV_per_atom": -2.088, "band_gap_with_spin_orbit_eV": 4.45, "least_direct_gap_with_spin_orbit_eV": 4.48, "dimensions_of_bonding": 3, "is_polar": false, "nearest_neighbours_Å": {"Ra–Br": 3.27, "Cs–Br": 3.59}, "neighbours": {"Cs": "7 Br at 3.59 to 3.81 Å", "Ra": "6 Br at 3.27 Å [RaBr₆ octahedron]", "Br1": "6 Cs (3 at 3.62 and 3 at 3.68 Å)", "Br2": "1 Ra at 3.27 Å and 5 Cs at 3.59 to 3.81 Å"}, "lowest_mixture_of_other_formulas": [{"formula": "CsBr", "space_group": "Pm-3m", "share_of_atoms": 0.8, "formation_energy_eV_per_atom": -2.06, "structure_is_from": "the Materials Project"}, {"formula": "RaBr2", "space_group": "Pnma", "share_of_atoms": 0.2, "formation_energy_eV_per_atom": -2.511, "structure_is_by_analogy": true}], "energy_above_that_mixture_meV_per_atom": 60}, "structure": {"cell": {"a": 10.534, "c": 21.158}, "sites": [["Cs", "18f", 0.0137, 0.4049, 0.92], ["Ra", "3a", 0, 0, 0], ["Br", "6c", 0, 0, 0.3407], ["Br", "18f", 0.0074, 0.2613, 0.0859]], "relaxed_in": "r²SCAN+rVV10", "before_relaxation": {"source": "a guess, made by putting other elements into another crystal's structure, with its cell estimated from like compounds, by learned potentials and a fit to DFT's volumes", "space_group": "R-3", "cell": {"a": 10.664, "c": 21.515}, "sites": [["Cs", "18f", 0.0123, 0.4025, 0.9202], ["Ra", "3a", 0, 0, 0], ["Br", "6c", 0, 0, 0.3384], ["Br", "18f", 0.0076, 0.2623, 0.0858]]}}, "notes_on_the_results": {"notes": ["The relaxed crystal is itself among the listed phases, one built by analogy with a form of Cs₆BaBr₈.", "No moments survive from a start with parallel spins.", "The band gap is indirect, from the zone-boundary point k = (0, 0, 1.5) to Γ. The least direct gap lies at Γ. Here k is in the reciprocal axes of the conventional cell."]}, "run_times": {"relaxation_and_ground_state": ["The learned potential PET-MAD, first guess at the structure, which DFT may not use (15 atoms): 10 s on 4 vCPUs (Intel Xeon).", "r²SCAN+rVV10 single point (15 atoms, 3×3×3 k-mesh, spin-polarised): 37 s on 16 vCPUs (Intel Xeon).", "r²SCAN+rVV10 single point (15 atoms, 16 k-points): 39 s on 4 vCPUs (Intel Xeon).", "r²SCAN+rVV10 relaxation, 2 runs (15 atoms): 46 s (4×4×4 k-mesh, 2 steps) and 1.9 min (3×3×3 k-mesh, 8 steps) on 16 vCPUs (Intel Xeon).", "r²SCAN+rVV10 single point with band energies, 2 runs (15 atoms, 3×3×3 k-mesh): 16 s (bands at 28 k-points) and 18 s (bands at 13 k-points) on 16 vCPUs (Intel Xeon).", "r²SCAN+rVV10+SOC single point with band energies, 2 runs (15 atoms, 16 k-points): 1.8 min (bands at 10 k-points) and 10 min (with a search for the band edges over many further k-points) on 16 vCPUs (Intel Xeon).", "Together these used 4.4 vCPU-hours."]}}